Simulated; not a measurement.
{"formula": "Mg(OH)2", "space_group": "P-3m1", "property": "the electronic and static permittivities, Born charges and optical vibrations at Γ", "method": {"name": "the dielectric response, starting from the crystal as relaxed in PBE0", "program": "our DFT code", "run_in": "PBE0", "as_run": ["Our DFT code calculated the response to a field and the vibrations at Γ by perturbation theory in PBE0, for the relaxed crystal."], "by_quantity": ["birefringence: PBE0, of the electrons alone, at long wavelengths; in size", "refractive index: PBE0, of the electrons alone, at long wavelengths"], "in_general": "Perturbation theory gives the electronic permittivity and, except in most magnets, the Born charges. Where it can't take the ground state's functional, another stands in. Harmonic vibrations give the ions' part. Against measurements, r²SCAN's electronic permittivity was typically 5% off (HSE06's 2%), at worst 31% high or 66% low, and the top frequency 3%. Across 120 crystals, r²SCAN's static permittivity was typically 4% off below 20, and 21% above. Our DFT code gives the electrons' response and force constants. A repeat uses VASP. Our own scripts take slopes where runs give only forces or Berry phases, impose symmetry and sum rules, find the modes, and apply Gonze and Lee's formulas."}, "notes": ["Our DFT code calculated the response to a field and the vibrations at Γ by perturbation theory in PBE0, for the relaxed crystal."], "values": {"electronic_permittivity": 2.41, "static_permittivity": 6.6, "refractive_index": 1.553, "birefringence": 0.009, "lowest_optical_vibration_at_Γ_in_cm⁻¹": 279, "highest_vibration_at_Γ_without_the_longitudinal_shift_in_cm⁻¹": 3903, "highest_vibration_at_Γ_with_the_longitudinal_shift_in_cm⁻¹": 3920}, "structure": {"cell": {"a": 3.15, "c": 4.777}, "sites": [["Mg", "1a", 0, 0, 0], ["O", "2d", "1/3", "2/3", 0.2167], ["H", "2d", "1/3", "2/3", 0.4169]], "relaxed_in": "PBE0", "starting_structure": "a measured one from the Crystallography Open Database"}, "notes_on_the_results": {"notes": ["Electronic permittivity ε∞, with the ions held: 2.40 in the plane of a and b and 2.43 along c, with a mean of 2.41. Well below the gap and above the vibrations, the mean gives a refractive index of 1.553, and the birefringence is 0.009, with the higher index for a field along c.", "Born charges in e, as means over directions: Mg +2.02, O −1.39, H +0.37.", "Static permittivity, with the ions free and the cell held: 8.01 in the plane of a and b and 3.79 along c, with a mean of 6.60. Of the 4.19 that the ions add to the mean, 2.27 comes from the vibration at 434 cm⁻¹ (kinetic energy 91% H), 1.46 from that at 365 cm⁻¹ (58% Mg and 37% O) and 0.45 from that at 490 cm⁻¹ (58% Mg and 40% O). The polar vibrations' mean frequency, weighted by what each adds and taken over inverse squares, is 410 cm⁻¹.", "Optical vibrations at Γ, without the longitudinal shift, in cm⁻¹: 279 (×2), 365* (×2), 434* (×2), 452, 490*, 797 (×2), 3867, 3903*. Those marked * are infrared-active. The lowest one's kinetic energy is 99% O, and the highest one's 94% H. With the field that a long polar wave brings, the highest frequency in any direction is 3920 cm⁻¹."]}, "run_times": {"this_calculation": ["Our DFT code, PBE0 DFPT Γ-point phonons with their ground state (5 atoms, 245 k-points): 2.8 min on 16 vCPUs (Intel Xeon).", "Our DFT code, PBE0 single point (5 atoms, 75 k-points): 2 s on 16 vCPUs (Intel Xeon).", "Our DFT code, PBE0 DFPT permittivity and Born charges with their ground state (5 atoms, 75 k-points): 33 s on 16 vCPUs (Intel Xeon).", "Together these used 54 vCPU-minutes."]}}